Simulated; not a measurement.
{"formula": "Mg2HgTe3", "space_group": "Cc", "property": "point defect", "of": {"defect": "Hg on Mg's site", "site": ["Mg", "4a", 0, 0.0827, 0]}, "method": {"name": "r²SCAN+rVV10 supercell at one k-point, searched from several starting structures in PBEsol, corrected for its size, and set against HSE06's band edges", "program": "VASP 6.6.1, with our DFT code for the band edges and the permittivity, and pydefect 0.10.1 for the correction", "known_error": "This sort of defect wasn't checked systematically, but donors' levels deeper than 0.1 eV were 0.4 eV from measured ones on average, and anion vacancies' 0.6 eV; formation energies were 0.5 eV off for Schottky and Frenkel pairs, nearly all in halides, and a like calculation of neutral oxygen vacancies was 0.8 eV off."}, "notes": ["Charges from +2 to −2 were calculated, in a supercell of 48 atoms whose images lie 12.1 Å apart. There, at one mean-value k-point, away from Γ, VASP relaxed 18 defect structures with PBEsol, and then, with r²SCAN+rVV10, the best at each charge that the defect held. A relaxation stops, often at its first step in the second functional, once it is predicted to gain under 4 meV more in the first or 8 meV in the second, and that gain is counted. One that runs out of steps may have up to 50 meV left. The size correction (after Kumagai and Oba) uses a static permittivity of 10.3 to 11.1 by axis. Of two sites it is on the one that is lowest at a charge of 0, by 0.00 eV in PBEsol. Its other charges were started only there, and on another site its levels may differ.", "The remaining notes are on the crystal's structure and ground state.", "The gap in r²SCAN+rVV10 is typically 20 to 30% too narrow, by our tests.", "With spin–orbit coupling a gap in r²SCAN+rVV10 is usually too narrow, so it needn't be nearer the real one than the gap without."], "caution": "Some of these results are doubtful; see the notes after them.", "values": {"host_band_gap_eV": 2.08, "stable_charges": [2, 0], "further_charges_may_be_stable": true, "transition_levels": [{"charges": "+2/0", "above_valence_band_eV": 0.04, "below_conduction_band_eV": 2.04}], "formation_energy_with_fermi_level_at_valence_band_top_eV": {"+2": -0.08, "0": -0.01}, "formation_energy_with_fermi_level_in_mid_gap_eV": -0.01, "growth_for_these_energies": {"favours_the_defect": "most", "chemical_potentials_from_elements_at_0_K_eV": {"Hg": -0.23, "Mg": -1.97}, "in_equilibrium_with": ["the phases into which the crystal would decompose, in its place", "solid HgTe from the Materials Project", "solid MgTe from the Materials Project"]}}, "structure": {"cell": {"a": 7.917, "b": 13.709, "c": 7.936, "beta": 109.59}, "sites": [["Mg", "4a", 0, 0.0827, 0], ["Mg", "4a", 0.0044, 0.2496, 0.5006], ["Hg", "4a", 0.0025, 0.4159, 0.9991], ["Te", "4a", 0.3739, 0.0854, 0.1207], ["Te", "4a", 0.3771, 0.253, 0.6286], ["Te", "4a", 0.3832, 0.4161, 0.128]], "relaxed_in": "r²SCAN+rVV10", "starting_structure": "a calculated one from the Alexandria database"}, "ground_state": {"method": "r²SCAN+rVV10", "program": "our DFT code", "energy_above_hull_meV_per_atom": 12, "magnetic_order": "none"}, "notes_on_the_results": {"notes": ["Aligned by the mean electrostatic potential, HSE06's valence-band top lies 0.25 eV below r²SCAN+rVV10's, and its conduction-band bottom 0.12 eV above r²SCAN+rVV10's, whose gap is 1.71 eV with the supercell's settings. These values leave out spin–orbit coupling, which narrows the ground state's gap by 0.24 eV. Unless it is said below, a deep level stays put while those edges move, so its depth changes by that edge's shift.", "The level (+2/0) takes more than one electron at once, and there the charge +1 lies at most 0.04 eV higher (which is what a free hole adds to the charge of 0), so the size of any negative U isn't known.", "At a charge of 0, it has 4 Te at 2.81 Å, where Mg had 4 Te at 2.78 Å. At a charge of +2, it has 4 Te at 2.68 to 3.15 Å, where Mg had 4 Te at 2.78 Å, and lies 1.1 Å off the site, and 2 Te atoms have moved 0.8 to 0.9 Å towards the defect's site, and two Te have formed a bond of 2.86 Å.", "These energies put the crystal 12 meV per atom above its competing phases of other formulas, which is within the functional's error, so it is taken as level with them, which narrows the chemical potentials' range or fixes them.", "That near the valence-band top, and at so high a charge, (+2/0) may not lie in the gap at all, given the error of the correction for the cell's size.", "With the Fermi level less than 0.04 eV above the valence-band top its energy is below zero, so it would form until it had pushed the Fermi level back. When neutral it costs about nothing, so it mixes freely with the host.", "The level (+2/0) lies inside r²SCAN's own valence band, and would leave the gap if it moved with that edge to HSE06's. An electron that might trap itself beside it wasn't sought. This Hg has no valence electron left to give once the defect's charge is 0, so at +2 the further holes are on the host's atoms. Only the nearest neighbours are listed, so longer bonds may be left out."]}, "run_times": {"this_property": ["Our DFT code, r²SCAN single point, 2 runs (12 atoms): 13 s (3×3×3 k-mesh) and 30 s (96 k-points) on 4 vCPUs (AMD EPYC).", "Our DFT code, r²SCAN single point with band energies (12 atoms, 3×3×3 k-mesh, bands at 80 k-points): 18 s on 16 vCPUs (AMD EPYC).", "Our DFT code, r²SCAN single point with band energies, 4 runs (12 atoms): from 15 s (3×3×3 k-mesh, bands at 8 k-points) to 34 s (60 k-points, bands at 4 k-points) on 4 vCPUs (AMD EPYC), summing to 85 s.", "Our DFT code, HSE06 single point with band energies (12 atoms, 3×3×3 k-mesh, bands at 3 k-points): 2.5 min on 16 vCPUs (AMD EPYC).", "Our DFT code, r²SCAN DFPT Γ-point phonons, permittivity and Born charges with their ground state (12 atoms, 36 k-points, 6×6×6 k-mesh for the density and further k-points of its own for the field's response): 3.6 min on 16 vCPUs (AMD EPYC).", "pydefect, finite-size charge corrections, 14 runs: 2 to 3 s each on 4 vCPUs (AMD EPYC), summing to 41 s.", "Its runs, timed or not, include those on the perfect crystal, and any on an element, but not those behind its hull of competing phases."]}}